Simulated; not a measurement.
{"formula": "Ca3TeO6", "space_group": "P2_1/c", "property": "surface energy and band edges", "of": {"face": "(0 1 0)", "termination": "O, with O at 0.27 Å and CaO at 0.99 Å beneath it as cut"}, "method": {"name": "r²SCAN on a slab, with HSE06 for the band edges that are marked so", "program": "dft", "known_error": "In our tests on ten faces, ionisation energies were on average 0.4 eV off in HSE06 and 0.8 in r²SCAN, and up to 1.1 and 1.7 too low (MgO), and seven faces' affinities 0.3 and 0.4 eV off on average, and up to 0.9 and 1.2; the surface energy is untested."}, "notes": ["The band edges are the crystal's own, and leave out the face's states in the gap.", "The cut breaks 17.9 Ca–O (2.26 to 2.70 Å) and 4.5 Te–O (1.94 Å) bonds per nm², for the two new faces together.", "The slab is bare and stoichiometric. A learned potential (PET-OMat) chose its cut and starting positions, from which r²SCAN relaxed it, with its middle held. A reconstruction may have been missed.", "The values leave out spin–orbit coupling.", "The remaining notes are on the crystal's structure and ground state.", "The gap in r²SCAN is typically 20 to 30% too narrow, by our tests."], "values": {"surface_energy_J_per_m2": 1.46, "ionisation_energy_eV": 6.71, "electron_affinity_eV": 2.36, "ionisation_energy_hse06_eV": 7.51, "electron_affinity_hse06_eV": 2.06, "gap_at_face_eV": 1.9, "filled_surface_states_above_valence_top_eV": 1.18, "empty_surface_states_below_conduction_bottom_eV": 1.26, "tensile_surface_stress_averaged_over_directions_N_per_m": 0.2, "outer_atoms_move_out_from_slab_middle_A": {"O": -0.38}}, "structure": {"cell": {"a": 5.566, "b": 5.812, "c": 9.742, "beta": 124.55}, "sites": [["Ca", "2a", 0, 0, 0], ["Ca", "4e", 0.2288, 0.0549, 0.745], ["Te", "2d", 0.5, 0, 0.5], ["O", "4e", 0.1689, 0.1784, 0.4505], ["O", "4e", 0.26, 0.7258, 0.43], ["O", "4e", 0.3885, 0.0542, 0.2752]], "relaxed_in": "r²SCAN", "starting_structure": "a calculated one from the Materials Project", "slab": {"atoms": 60, "thickness_A": 17.4, "surface_cell": {"a": 5.57, "b": 8.02, "gamma": 90.3}}}, "ground_state": {"method": "r²SCAN", "program": "dft", "energy_above_hull_meV_per_atom": 0, "magnetic_order": "none"}, "notes_on_the_results": {"notes": ["Relaxing forms new Ca–O bonds of 2.16 Å in place of severed ones.", "Another cut of this face gives 1.4 J/m²."]}, "run_times": {"this_property": ["The learned potential PET-OMat, first guess at the structure, which DFT may not use (20 atoms): 13 s on 4 vCPUs (AMD EPYC).", "The learned potential PET-OMat, screening and relaxations of candidate slabs, 4 runs (at most 128 atoms): from 1.8 min (1 face) to 13 min (14 faces) on 16 vCPUs, summing to 19 min.", "r²SCAN single point, 10 runs (cell with vacuum): from 17 s (40 atoms, 9 k-points) to 51 s (60 atoms, 16 k-points) on 16 vCPUs (AMD EPYC), summing to 5.7 min.", "r²SCAN single point, 6 runs: from 14 s (20 atoms, 48 k-points) to 44 s (40 atoms, 6 k-points, cell with vacuum) on 4 vCPUs (AMD EPYC), summing to 3.0 min.", "r²SCAN relaxation in a fixed cell, 8 runs (cell with vacuum): from 20 s (40 atoms, 6 k-points, 6 steps) to 40 s (60 atoms, 9 k-points, 6 steps) on 16 vCPUs (AMD EPYC), summing to 3.9 min.", "r²SCAN single point with band energies, 4 runs (60 atoms, cell with vacuum): from 83 s (12 k-points, bands at 22 k-points) to 2.3 min (12 k-points, bands at 29 k-points) on 16 vCPUs (AMD EPYC), summing to 7.4 min.", "r²SCAN single point with band energies, 2 runs (20 atoms, bands at 1 k-point): 11 s (24 k-points) and 15 s (36 k-points) on 4 vCPUs (AMD EPYC).", "HSE06 single point with band energies (20 atoms, 24 k-points, bands at 5 k-points): 32 s on 16 vCPUs (AMD EPYC).", "HSE06 single point, 4 runs (40 atoms, cell with vacuum): from 7.9 min (6 k-points) to 11 min (9 k-points) on 16 vCPUs (AMD EPYC), summing to 35 min.", "Together these used 19 vCPU-hours.", "These runs were for 4 cuts of its faces together."]}}